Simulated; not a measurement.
{"formula": "Na2Cu4S3", "space_group": "C2/m", "property": "point defect", "of": {"defect": "interstitial Na"}, "method": {"name": "HSE06 supercell at one k-point, with the atoms held where r²SCAN left them after a search in PBEsol, and corrected for its size", "program": "VASP 6.6.1, with our DFT code for the band gap and the permittivities, and pydefect 0.10.1 for the correction"}, "notes": ["The study in r²SCAN has these doubts. A charge more negative than 0 would be unusual for this defect, and isn't counted. Its last electrons may be trapped on the host's atoms beside it. Whether a charge more negative than +1 is stable isn't known, since that turns on an energy that this method can't give. The hybrid ran only on its structures, so a level beside a charge of −1 isn't settled here either.", "Only its likeliest places were calculated, so a lower one may have been missed. Only the nearest neighbours are listed, so longer bonds may be left out.", "The remaining notes are on the crystal's structure and ground state.", "r²SCAN puts Cu's and Ag's filled d levels too high, so such a compound's gap is typically 0.6 to 1.1 eV too narrow, and can close."], "caution": "Some of these results are doubtful; see the notes after them.", "values": {"host_band_gap_eV": 0.78, "stable_charges": [1, 0], "further_charges_may_be_stable": true, "transition_levels": [{"charges": "+1/0", "above_valence_band_eV": null, "below_conduction_band_eV": null}]}, "structure": {"cell": {"a": 15.959, "b": 3.798, "c": 10.198, "beta": 107.92}, "sites": [["Na", "4i", 0.1688, 0, 0.3423], ["Na", "4i", 0.3122, 0, 0.1573], ["Cu", "4i", 0.0896, 0, 0.0079], ["Cu", "4i", 0.0863, 0, 0.5869], ["Cu", "4i", 0.475, 0, 0.8676], ["Cu", "4i", 0.4843, 0, 0.6178], ["S", "4i", 0.0282, 0, 0.7722], ["S", "4i", 0.3355, 0, 0.8859], ["S", "4i", 0.3509, 0, 0.4554]], "relaxed_in": "r²SCAN", "starting_structure": "a measured one from the Crystallography Open Database"}, "ground_state": {"method": "r²SCAN", "program": "our DFT code", "energy_above_hull_meV_per_atom": 19, "magnetic_order": "none"}, "notes_on_the_results": {"notes": ["Charges from +1 to −1 were calculated, in a supercell of 54 atoms whose images lie 9.8 Å apart. There, at one mean-value k-point, away from Γ, VASP relaxed six defect structures with PBEsol, and then, with r²SCAN, the best at each charge that the defect held. A relaxation stops, often at its first step in the second functional, once it is predicted to gain under 4 meV more in the first or 8 meV in the second, and that gain is counted. One that runs out of steps may have up to 50 meV left. The size correction (after Kumagai and Oba) uses a static permittivity of 10.3 to 16.0 by axis, from our DFT code's perturbation theory with r²SCAN. That functional gives this crystal a direct gap of only 0.13 eV, so the permittivity is a rough one, from a coarse k-mesh that avoids the points of high symmetry.", "VASP then ran HSE06 on two of the defect's structures and on the perfect cell, with the atoms held. Those are the states that were stable in r²SCAN or might become so, and the hybrid hasn't tested any other charge. The valence-band top is the perfect cell's highest level, moved by r²SCAN's step from its k-point to the true top, and the gap of 0.8 eV is HSE06's by our DFT code.", "As the Fermi level rises through the gap, the defect's charge goes from +1 to 0. (+1/0) isn't settled: at a charge of 0, not every starting structure settled in the search for a distortion that traps its electron. It isn't known whether the defect can turn negative.", "Counting from the valence-band top, the study from r²SCAN's energies, in the same gap, has (+1/−1) unsettled at 0.72 eV. Not all of that study's levels are settled.", "At a charge of +1, it has 4 S at 2.60 to 2.63 Å, 3 Na at 2.65 to 3.07 Å and 1 Cu at 2.78 Å."], "on_the_method": {"known_error": "This sort of defect wasn't checked systematically, but donors' levels deeper than 0.1 eV were 0.3 eV from measured ones on average, and anion vacancies' 0.5 eV."}}, "run_times": {"this_property": ["Our DFT code, r²SCAN single point (18 atoms, 36 k-points): 15 s on 4 vCPUs (AMD EPYC).", "Our DFT code, HSE06 single point, 2 runs (18 atoms, 60 k-points): 3.0 to 3.8 min each on 16 vCPUs (AMD EPYC).", "Our DFT code, HSE06 single point with band energies (18 atoms, 60 k-points, bands at 5 k-points): 6.9 min on 16 vCPUs (AMD EPYC).", "Our DFT code, r²SCAN single point with band energies (18 atoms, 60 k-points, bands at 4 k-points): 18 s on 4 vCPUs (AMD EPYC).", "Our DFT code, r²SCAN DFPT permittivity and Born charges with their ground state (18 atoms, 36 k-points): 5.8 min on 16 vCPUs (AMD EPYC).", "Our DFT code, r²SCAN DFPT Γ-point phonons with their ground state (18 atoms, 36 k-points): 30 min on 16 vCPUs (AMD EPYC).", "pydefect, finite-size charge corrections, 9 runs: 2 to 3 s each on 4 vCPUs (AMD EPYC), summing to 21 s.", "Its runs, timed or not, include those on the perfect crystal, and the semilocal search for the defect's structures."]}}